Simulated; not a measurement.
{"formula": "K3Hg(NO2)4(NO3)", "space_group": "Pnma", "property": "electric field gradients and quadrupole couplings", "method": {"name": "r²SCAN", "program": "dft", "known_error": "These runs use's own PAW data, which differ from the ground state's."}, "notes": ["The gradients are for atoms at rest. Vzz is the tensor's principal value of largest size. A coupling is the size of eQVzz/h, for the isotope's tabulated quadrupole moment Q (Stone, IAEA, INDC(NDS)-0833, 2021). A site's number counts its element's sites in the structure's order.", "Spin–orbit coupling is left out, which can move the gradients at and beside Hg. In our tests it moved some heavy elements' by next to nothing, and Bi's in Bi₂Se₃ by over half.", "We haven't compared a gradient at Hg with measurement, so the known error doesn't cover it.", "The remaining notes are on the crystal's structure and ground state.", "The gap in r²SCAN is typically 20 to 30% too narrow, by our tests."], "caution": "Some of these results are doubtful; see the notes after them.", "values": {"sites": {"K1": {"Vzz_1e21_V_per_m2": 1.52, "asymmetry": 0.13, "isotope": "39K", "quadrupole_coupling_size_MHz": 2.21, "highest_NQR_line_MHz": 1.11}, "K2": {"Vzz_1e21_V_per_m2": 0.84, "asymmetry": 0.69, "isotope": "39K", "quadrupole_coupling_size_MHz": 1.23, "highest_NQR_line_MHz": 0.662}, "Hg": {"Vzz_1e21_V_per_m2": 9.8, "asymmetry": 0.45, "Vzz_axis": "at 62° to its shortest bond (to O)", "isotope": "201Hg", "quadrupole_coupling_size_MHz": 91.7, "highest_NQR_line_MHz": 47.4}, "N1": {"Vzz_1e21_V_per_m2": 0.165, "asymmetry": 0.44, "isotope": "14N", "quadrupole_coupling_size_MHz": 0.081, "highest_NQR_line_MHz": 0.07}, "N2": {"Vzz_1e21_V_per_m2": -12.0, "asymmetry": 0.37, "isotope": "14N", "quadrupole_coupling_size_MHz": 5.92, "highest_NQR_line_MHz": 4.99}, "N3": {"Vzz_1e21_V_per_m2": -12.2, "asymmetry": 0.37, "isotope": "14N", "quadrupole_coupling_size_MHz": 6.03, "highest_NQR_line_MHz": 5.07}, "N4": {"Vzz_1e21_V_per_m2": -12.1, "asymmetry": 0.36, "isotope": "14N", "quadrupole_coupling_size_MHz": 5.99, "highest_NQR_line_MHz": 5.04}, "O1": {"Vzz_1e21_V_per_m2": -15.9, "asymmetry": 0.82, "isotope": "17O", "quadrupole_coupling_size_MHz": 9.84, "highest_NQR_line_MHz": 2.68}, "O2": {"Vzz_1e21_V_per_m2": 20.9, "asymmetry": 0.86, "isotope": "17O", "quadrupole_coupling_size_MHz": 13.0, "highest_NQR_line_MHz": 3.51}, "O3": {"Vzz_1e21_V_per_m2": -17.7, "asymmetry": 0.59, "isotope": "17O", "quadrupole_coupling_size_MHz": 11.0, "highest_NQR_line_MHz": 3.11}, "O4": {"Vzz_1e21_V_per_m2": -17.2, "asymmetry": 0.65, "isotope": "17O", "quadrupole_coupling_size_MHz": 10.6, "highest_NQR_line_MHz": 2.98}, "O5": {"Vzz_1e21_V_per_m2": -16.4, "asymmetry": 0.77, "isotope": "17O", "quadrupole_coupling_size_MHz": 10.2, "highest_NQR_line_MHz": 2.79}, "O6": {"Vzz_1e21_V_per_m2": -17.0, "asymmetry": 0.7, "isotope": "17O", "quadrupole_coupling_size_MHz": 10.5, "highest_NQR_line_MHz": 2.93}, "O7": {"Vzz_1e21_V_per_m2": 21.1, "asymmetry": 0.87, "isotope": "17O", "quadrupole_coupling_size_MHz": 13.1, "highest_NQR_line_MHz": 3.53}}}, "structure": {"cell": {"a": 12.07, "b": 10.631, "c": 9.317}, "sites": [["K", "4c", 0.0194, 0.25, 0.096], ["K", "8d", 0.1985, 0.502, 0.4401], ["Hg", "4c", 0.0928, 0.25, 0.6871], ["N", "4c", 0.2511, 0.25, 0.2399], ["N", "4c", 0.3409, 0.25, 0.6631], ["N", "4c", 0.4639, 0.25, 0.084], ["N", "8d", 0.0386, -0.0005, 0.7987], ["O", "4c", 0.0679, 0.25, 0.4232], ["O", "4c", 0.2977, 0.25, 0.3597], ["O", "4c", 0.4146, 0.25, 0.9669], ["O", "8d", 0.025, 0.0265, 0.67], ["O", "8d", 0.0798, 0.085, 0.8745], ["O", "8d", 0.2138, 0.6506, 0.1704], ["O", "8d", 0.2261, 0.1477, 0.1811]], "relaxed_in": "r²SCAN", "starting_structure": "a measured one from the Crystallography Open Database"}, "ground_state": {"method": "r²SCAN", "program": "dft", "energy_above_hull_meV_per_atom": 107, "magnetic_order": "none"}, "notes_on_the_results": {"notes": ["Where the asymmetry is near 1, Vzz's sign and axis say little."]}, "run_times": {"this_property": ["r²SCAN single point with electric field gradients (80 atoms, 36 k-points): 2.6 min on 4 vCPUs (Intel Xeon)."]}}